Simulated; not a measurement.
{"formula": "VCoAs", "space_group": "P-62m", "property": "electric field gradients and quadrupole couplings", "method": {"name": "r²SCAN", "program": "dft", "known_error": "In our tests on 74 crystals, none a known magnet or with a U, 83 quadrupole couplings lay typically 10% from the measured ones, but small ones can be far off, and in four salts with nearly degenerate d orbitals Fe's Mössbauer splittings were mostly 1.6 to 3 times too large."}, "notes": ["The gradients are for atoms at rest. Vzz is the tensor's principal value of largest size. A coupling is the size of eQVzz/h, for the isotope's tabulated quadrupole moment Q (Stone, IAEA, INDC(NDS)-0833, 2021). A site's number counts its element's sites in the structure's order.", "The remaining notes are on the crystal's structure and ground state.", "r²SCAN puts the magnetic metals Cr, Fe and Co too low in energy beside many of their compounds, so one that has been made can seem unstable, most of all where that element is among its competing phases.", "r²SCAN can give a metal moments that are too large, or that the real one lacks, and can choose the wrong order.", "r²SCAN's large moments on V made several metals' volumes over 5% too large in our tests."], "caution": "Some of these results are doubtful; see the notes after them.", "structure": {"cell": {"a": 6.016, "c": 3.726}, "sites": [["V", "3f", 0.4155, 0, 0], ["Co", "3g", 0.7545, 0, 0.5], ["As", "1a", 0, 0, 0], ["As", "2d", "1/3", "2/3", 0.5]], "relaxed_in": "r²SCAN", "starting_structure": "a calculated one from the Alexandria database"}, "values": {"sites": {"V": {"Vzz_1e21_V_per_m2": -2.62, "asymmetry": 0.63, "isotope": "51V", "quadrupole_coupling_size_MHz": 3.29, "highest_NQR_line_MHz": 0.675}, "Co": {"Vzz_1e21_V_per_m2": -2.52, "asymmetry": 0.25, "isotope": "59Co", "quadrupole_coupling_size_MHz": 25.6, "highest_NQR_line_MHz": 5.45}, "As1": {"Vzz_1e21_V_per_m2": -1.69, "asymmetry": 0.93, "Vzz_axis": "along c", "isotope": "75As", "quadrupole_coupling_size_MHz": 12.7, "highest_NQR_line_MHz": 7.23}, "As2": {"Vzz_1e21_V_per_m2": -1.3, "asymmetry": 0.48, "Vzz_axis": "at right angles to c", "isotope": "75As", "quadrupole_coupling_size_MHz": 9.75, "highest_NQR_line_MHz": 5.06}}}, "ground_state": {"method": "r²SCAN", "program": "dft", "energy_above_hull_meV_per_atom": 28, "magnetic_order": "antiferromagnetic"}, "notes_on_the_results": {"notes": ["By Löwdin's projections, As1's p orbital along the axis of Vzz holds 1.32 electrons, and the two across it 1.29 each on average; As2's p orbital along the axis of Vzz holds 1.32 electrons, and the two across it 1.32 each on average. These counts move charge from anions to cations, so they compare only between sites with like neighbours, and to about 0.03 electron. In our tests an imbalance of under 0.2 electron followed the gradient poorly.", "At V and Co, a coarser mesh of k-points may change the gradient by up to a quarter, or by 0.04 × 10²¹ V/m² where it is small.", "The gradients are those of the magnetic state, whose order, uneven filling of the orbitals or slight distortion can give a site a gradient or an asymmetry that the structure's symmetry forbids. Where it makes a site's atoms differ, the largest is given. Vzz runs from −2.62 to +1.03 at V and from −2.52 to +1.49 at Co. An NQR line leaves out the hyperfine field of that order, which would split it.", "Where the asymmetry is near 1, Vzz's sign and axis say little.", "The remaining notes are on the crystal's structure and ground state.", "The crystal lies 28 meV per atom above another structure of this formula, one from the Materials Project in space group Pnma.", "A non-collinear magnetic order, of which none was calculated, is likely to be lower.", "In its magnetic order, a distortion strains the crystal by up to 0.3% and shifts atoms by up to 0.06 Å, which is averaged out in the structure that is given."]}, "run_times": {"this_property": ["r²SCAN single point with electric field gradients, 2 runs (18 atoms, spin-polarised): 2.6 min (392 k-points) and 5.6 min (810 k-points) on 16 vCPUs.", "r²SCAN single point (18 atoms, 650 k-points, spin-polarised): 3.3 min on 16 vCPUs (AMD EPYC).", "Together these used 3.1 vCPU-hours."]}}